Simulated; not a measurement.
{"formula": "CsFeCl3·2H2O", "space_group": "Pcca", "property": "refractive index and optical absorption", "method": {"name": "r²SCAN+U by independent particles, moved to HSE06's gap, without excitons, local fields, phonons or spin–orbit coupling", "program": "dft", "known_error": "We have no test on magnets, and in our tests on 54 other crystals with direct gaps over 1.2 eV, it missed the refractive index measured below the gap by 3% on average."}, "notes": ["In a magnet one shift for all transitions is crude, and those within an ion's own shell, which colour many such crystals, are missing.", "The onsets share the error of HSE06's gap. In our tests on 44 magnetic insulators of 3d metals, HSE06 missed the measured gap, mostly an edge of absorption, by 0.7 eV on average, and was usually too wide.", "The remaining notes are on the crystal's structure and ground state.", "In our tests on five chlorides and bromides, the gap in r²SCAN with a U was up to 1.5 eV too narrow.", "r²SCAN+U can choose the wrong magnetic order, or give one to a crystal that really has none."], "values": {"refractive_index_at_long_wavelengths": 1.66, "electronic_permittivity": 2.76, "refractive_index_at_589_nm": 1.68, "refractive_index_at_589_nm_by_polarisation": {"along a": 1.72, "along b": 1.65, "along c": 1.69}, "birefringence_at_long_wavelengths": 0.064, "birefringence_at_589_nm": 0.068, "abbe_number": 46, "onset_of_direct_absorption_at_1_per_μm_eV": 5.09, "onset_above_band_gap_eV": 1.05, "onset_of_direct_absorption_at_10_per_μm_eV": 5.79, "direct_absorption_at_589_nm_per_μm": 0, "efficiency_of_an_ideal_solar_cell_0.5_μm_thick_by_direct_absorption_percent": 0.0}, "structure": {"cell": {"a": 8.953, "b": 7.286, "c": 11.382}, "sites": [["Cs", "4d", 0.25, 0, 0.1465], ["Fe", "4c", 0, 0.4727, 0.25], ["O", "8f", 0.0688, 0.3141, 0.867], ["H", "8f", 0.0214, 0.3132, 0.9443], ["H", "8f", 0.1764, 0.3063, 0.881], ["Cl", "4e", 0.25, 0.5, 0.1512], ["Cl", "8f", 0.088, 0.2322, 0.3896]], "relaxed_in": "r²SCAN+U (U = 2.5 eV on Fe)", "starting_structure": "a measured one, of the deuterated compound, from the Crystallography Open Database"}, "ground_state": {"method": "r²SCAN+U", "program": "dft", "energy_above_hull_meV_per_atom": 0, "magnetic_order": "antiferromagnetic"}, "notes_on_the_results": {"notes": ["Every transition is moved up by 0.71 eV, which makes the least direct gap 4.04 eV, as in HSE06. That is also its band gap.", "The transition across r²SCAN+U's least direct gap, at Γ, is forbidden or nearly so: its Kane energy 2|p|²/m is under 0.01 eV. The first transition at that point whose mean Kane energy is 1 eV or more lies 2.55 eV higher.", "Direct absorption that is under 1 per μm, but can still matter in a thick piece, begins at the least direct gap of 4.04 eV.", "Some polarisation reaches 1 per μm at 5.07 eV, and at 5.23 eV all of them do, a spread of 0.16 eV. By axis, it is first reached at 5.07 eV along a, 5.19 eV along b and 5.23 eV along c. In between, the strongest absorption falls back to 1.9 per μm, at 5.22 eV.", "Up to 11 eV, the mean ε₂, smoothed by 0.1 eV, has peaks of 0.66 at 5.9 eV, 1.4 at 7.5 eV, 2.3 at 8.1 eV and 3.5 at 10.4 eV."]}, "run_times": {"this_property": ["HSE06 single point with band energies (44 atoms, 8 k-points, bands at 6 k-points, spin-polarised): 74 s on 32 vCPUs (AMD EPYC).", "r²SCAN+U single point with independent-particle optics (44 atoms, 72 k-points, 36-point k-mesh for the optics, 293 bands, k·p interpolation between the k-points, spin-polarised): 3.3 min on 16 vCPUs (AMD EPYC).", "r²SCAN+U single point with independent-particle optics (44 atoms, 72 k-points, 1 k-point for the optics, 94 empty bands, spin-polarised): 3.1 min on 16 vCPUs (AMD EPYC).", "Together these used 2.4 vCPU-hours."]}}